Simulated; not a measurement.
{"formula": "ScVSi", "space_group": "P4/nmm", "property": "orbital make-up of the electronic states", "method": {"name": "r²SCAN, with Löwdin's projections of the states", "program": "our DFT code", "known_error": "In our tests on 61 crystals, our DFT code and VASP agreed within 0.05 eV on a centre and 1 point on a share nine times in ten, but another choice of orbitals often changes a share by 10 to 60% of itself, and typically moves a centre by 0.1 eV, or by 0.3 for an early metal's d and 0.7 for a metal's p."}, "notes": ["Our DFT code projects the states on free atoms' orbitals, made orthogonal by Löwdin's method, and our own script averages over energy, so counts and shares are approximate.", "A shell's centre is the mean energy of the middle 80% of its filled states, over all its element's atoms, and its marks are the means around their 10% and 90% points. Its count includes its share of the bonds, so a formally empty shell has one too.", "Energies are from the Fermi level, and states are counted down to −17 eV. A shell may have gaps between its marks, so its centre is a mean and needn't be a level. Weight in a distant band can pull a mark far out, and the centre too.", "Densities of states are of both spins, and are converged to about 5%, except beside narrow peaks and in dips. Those at the Fermi level are averaged over about 0.1 eV, so beside a steep edge they take in its tail.", "The rest of the states lies in shells that aren't named, such as most elements' outer s, or in no orbital, as between the atoms. Most metals' empty p shells aren't projected on, so their neighbours' counts and shares take in part of that weight.", "The d shell of Sc is wide enough to take in part of the neighbours' states, so its weight in the filled states and at the Fermi level can be too high."], "caution": "The crystal's structure or ground state is in some doubt; see the notes after the results.", "structure": {"origin_choice": 2, "cell": {"a": 3.722, "c": 7.175}, "sites": [["Sc", "2c", 0.25, 0.25, 0.3506], ["V", "2a", 0.75, 0.25, 0], ["Si", "2c", 0.25, 0.25, 0.7588]], "relaxed_in": "r²SCAN", "starting_structure": "a calculated one from the Alexandria database"}, "values": {"filled_shells": {"Sc 3d": {"electrons_per_atom": 1.9, "centre_eV": -1.69, "lower_mark_eV": -5.4, "upper_mark_eV": -0.3}, "V 3d": {"electrons_per_atom": 4.0, "centre_eV": -1.5, "lower_mark_eV": -3.8, "upper_mark_eV": -0.4}, "Si 3p": {"electrons_per_atom": 3.3, "centre_eV": -2.74, "lower_mark_eV": -4.4, "upper_mark_eV": -1.1}}, "states_at_the_fermi_level_per_eV_per_atom": 0.5, "mean_states_per_eV_per_atom_in_ranges_from_the_fermi_level": {"−1.5 to 0 eV": 0.97, "−0.3 to 0 eV": 0.62, "0 to 0.3 eV": 0.54, "0 to 1.5 eV": 0.76}, "shares_at_the_fermi_level_percent": {"V 3d": 48, "Sc 3d": 39, "Si 3p": 6, "the rest": 7}, "states_at_the_fermi_level_per_eV_per_atom_of_its_element": {"Sc 3d": 0.59, "V 3d": 0.72, "Si 3p": 0.09}}, "ground_state": {"method": "r²SCAN", "program": "our DFT code", "energy_above_hull_meV_per_atom": 2, "magnetic_order": "ferromagnetic", "kind_of_order_is_decided_in_this_method": false}, "notes_on_the_results": {"notes": ["Within 1.5 eV of the Fermi level the density of states, per eV and atom and averaged over about 0.1 eV, is highest (1.61) at −1.15 eV. It stays above half of that from −1.38 to −0.63 eV. Within 1.5 eV of the Fermi level it is lowest (0.50) at the lower end of that range.", "The remaining notes are on the crystal's structure and ground state.", "The magnetic order is undecided, since the lowest states are too close to rank with confidence. DFT often gives a metal weak moments that the real one lacks, so this one's may not be real."]}, "run_times": {"this_property": ["Our DFT code, r²SCAN single point with density of states (6 atoms, 500 k-points, 2,916-point k-mesh for the density of states, spin-polarised): 19 s on 16 vCPUs (AMD EPYC)."]}}